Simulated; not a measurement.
{"formula": "C10H18MnN4O10", "space_group": "C2/m", "property": "orbital make-up of the electronic states", "method": {"name": "r²SCAN+U+rVV10 (U = 1.7 eV on Mn), with Löwdin's projections of the states", "program": "our DFT code", "known_error": "In our tests on eleven compounds of Cr to Ni, VASP's U, which acts on other orbitals than our DFT code's, gave the d states 1 to 9 points more of the valence edge, in one made the lowest empty state another band's, and moved the d states' centre up by up to 0.4 eV and the anion's p down by up to 0.6 in the five where those were compared, while another choice of orbitals often changes a share by 10 to 60% of itself."}, "notes": ["Our DFT code projects the states on free atoms' orbitals, made orthogonal by Löwdin's method, and our own script averages over energy, so counts and shares are approximate.", "A shell's centre is the mean energy of the middle 80% of its filled states, over all its element's atoms, and its marks are the means around their 10% and 90% points. Its count includes its share of the bonds, so a formally empty shell has one too.", "What a shell has below the lowest energy that is counted, as in the 2s bands of N, O and F, is left out, so its count can be short.", "Energies are from the valence-band top, and states are counted down to −12 eV. A shell may have gaps between its marks, so its centre is a mean and needn't be a level. Weight in a distant band can pull a mark far out, and the centre too.", "The U lowers the filled states of the shell that it acts on and raises the empty ones, so these figures depend on its size.", "The shares of the highest filled and the lowest empty state are means over any states that are degenerate with them. Those within 0.3 eV can differ, since a flatter band nearby can outweigh that state.", "The rest of the states lies in shells that aren't named, such as most elements' outer s, or in no orbital, as between the atoms. Most metals' empty p shells aren't projected on, so their neighbours' counts and shares take in part of that weight.", "The remaining notes are on the crystal's structure and ground state.", "In our tests on oxides of divalent Mn or Ni, the gap in r²SCAN with a U was mostly too narrow, by up to 1.8 eV.", "r²SCAN+U+rVV10 can choose the wrong magnetic order, or give one to a crystal that really has none."], "caution": "The crystal's structure or ground state is in some doubt; see the notes after the results.", "structure": {"cell": {"a": 18.991, "b": 6.489, "c": 6.176, "beta": 98.78}, "sites": [["N", "4i", 0.1081, 0, 0.8949], ["N", "4i", 0.1661, 0, 0.0465], ["H", "4i", 0.0638, 0, 0.57], ["H", "4i", 0.1808, 0, 0.432], ["H", "4i", 0.2742, 0, 0.1137], ["H", "4i", 0.3883, 0, 0.3748], ["H", "4i", 0.3959, 0, 0.1245], ["H", "8j", 0.0087, 0.3246, 0.7253], ["H", "8j", 0.0701, 0.3259, 0.2251], ["Mn", "2a", 0, 0, 0], ["C", "4i", 0.1133, 0, 0.6826], ["C", "4i", 0.1785, 0, 0.6064], ["C", "4i", 0.2296, 0, 0.9813], ["C", "4i", 0.2391, 0, 0.7611], ["C", "4i", 0.3119, 0, 0.6928], ["O", "4i", 0.3148, 0, 0.493], ["O", "4i", 0.3657, 0, 0.8438], ["O", "4i", 0.4237, 0, 0.2721], ["O", "8j", 0.0313, 0.234, 0.2519]], "relaxed_in": "r²SCAN+U+rVV10 (U = 1.7 eV on Mn)", "starting_structure": "a measured one from the Crystallography Open Database"}, "values": {"filled_shells": {"N 2p": {"electrons_per_atom": 3.0, "centre_eV": -4.68, "lower_mark_eV": -8.3, "upper_mark_eV": -1.8}, "H 1s": {"electrons_per_atom": 0.4, "centre_eV": -7.69, "lower_mark_eV": -9.4, "upper_mark_eV": -4.6}, "Mn 3d": {"electrons_per_atom": 5.2, "centre_eV": -2.33, "lower_mark_eV": -5.0, "upper_mark_eV": -0.3}, "C 2p": {"electrons_per_atom": 2.3, "centre_eV": -5.97, "lower_mark_eV": -9.3, "upper_mark_eV": -2.7}, "O 2p": {"electrons_per_atom": 4.9, "centre_eV": -4.85, "lower_mark_eV": -8.9, "upper_mark_eV": -2.2}}, "shares_within_0.3_eV_of_the_valence_band_top_percent": {"Mn 3d": 48, "N 2p": 24, "O 2p": 11, "C 2p": 4, "H 1s": 1, "the rest": 12}, "shares_within_0.3_eV_of_the_conduction_band_bottom_percent": {"C 2p": 51, "N 2p": 34, "O 2p": 11, "Mn 3d": 1, "H 1s": 1, "the rest": 3}, "shares_of_the_highest_filled_state_percent": {"Mn 3d": 47, "N 2p": 25, "O 2p": 10, "C 2p": 5, "the rest": 12}, "shares_of_the_lowest_empty_state_percent": {"C 2p": 52, "N 2p": 33, "O 2p": 10, "H 1s": 1, "the rest": 3}, "other_spins_edge_below_the_valence_band_top_eV": 1.42, "other_spins_edge_above_the_conduction_band_bottom_eV": 0.01, "top_and_bottom_have_opposite_spins": false}, "ground_state": {"method": "r²SCAN+U+rVV10", "program": "our DFT code", "energy_above_hull_meV_per_atom": 186, "magnetic_order": "ferromagnetic", "kind_of_order_is_decided_in_this_method": false}, "notes_on_the_results": {"notes": ["The remaining notes are on the crystal's structure and ground state.", "Its volume ends 6% smaller than in the measured structure from which it began. The calculation leaves out thermal and zero-point expansion.", "The magnetic order is undecided, since the lowest states are too close to rank with confidence.", "The gap depends on the order: in r²SCAN+U+rVV10 and on the same k-points, another state, with opposed spins and no net moment, has a gap that is 0.06 eV wider."]}, "run_times": {"this_property": ["Our DFT code, r²SCAN+U+rVV10 single point with density of states (43 atoms, 4×4×4 k-mesh, 9×9×9 k-mesh for the density of states, spin-polarised): 3.1 min on 16 vCPUs (Intel Xeon)."]}}